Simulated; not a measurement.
{"formula": "MnS3O9", "space_group": "Cc", "property": "electronic permittivity and Born charges", "method": {"name": "HSE06 perturbation theory, with the ions held, on the structure from r²SCAN+U (U = 1.7 eV on Mn), in its magnetic order", "program": "dft", "known_error": "In our tests of HSE06 on 15 magnetic insulators, beside four in which it gave no value or didn't finish, the electronic permittivity was typically 6% from the measured one, and no crystal's mean error was much over 10%, except in two compounds of Eu, whose values were 20 and 51% too high."}, "notes": ["The indices and the reflectance, at normal incidence, hold well below the gap and above the vibrations, and the polarisability is by Clausius and Mossotti's relation. A single permittivity is a mean over directions, and the single index and the reflectance follow from the mean electronic permittivity. The principal indices are listed lowest first, and the birefringence is their spread.", "Tensors have x along a and y in the plane of a and b, and a Born tensor is that of the atom at its site's listed position, with a row for each direction of the field. An element's sites are numbered in the structure's order.", "The structure's stability wasn't tested in HSE06.", "The remaining notes are on the crystal's structure and ground state.", "In our tests on oxides of divalent Mn or Ni, the gap in r²SCAN with a U was mostly too narrow, by up to 1.8 eV.", "r²SCAN+U can choose the wrong magnetic order, or give one to a crystal that really has none."], "caution": "The crystal's structure or ground state is in some doubt; see the notes after the results.", "structure": {"cell": {"a": 15.583, "b": 7.318, "c": 9.073, "beta": 132.54}, "sites": [["Mn", "4a", 0, 0.2572, 0], ["S", "4a", 0.145, 0.4371, 0.8723], ["S", "4a", 0.2619, -0.0082, 0.8761], ["S", "4a", 0.3827, 0.436, 0.6676], ["O", "4a", 0.0468, 0.4455, 0.2202], ["O", "4a", 0.1232, 0.3341, 0.9813], ["O", "4a", 0.1415, 0.0675, 0.244], ["O", "4a", 0.2423, 0.4129, 0.5359], ["O", "4a", 0.1918, 0.3337, 0.806], ["O", "4a", 0.319, 0.0377, 0.3026], ["O", "4a", 0.4339, 0.3117, 0.8287], ["O", "4a", 0.4083, 0.3704, 0.2207], ["O", "4a", 0.3917, 0.3868, 0.5226]], "relaxed_in": "r²SCAN+U (U = 1.7 eV on Mn)", "starting_structure": "a calculated one from the Alexandria database"}, "values": {"electronic_permittivity": 2.43, "refractive_index": 1.56, "principal_refractive_indices": [1.518, 1.554, 1.605], "birefringence": 0.087, "reflectance_below_the_gap": 0.048, "electronic_polarisability_Å3_per_formula_unit": 14.7, "electronic_permittivity_tensor": [[2.54, 0, 0.09], [0, 2.42, 0], [0.09, 0, 2.34]], "born_charges_e": [{"site": "Mn", "mean": 2.65, "tensor": [[2.95, 0.12, 0.34], [0.19, 2.41, 0.45], [-0.25, 0.24, 2.58]]}, {"site": "S1", "mean": 3.74, "tensor": [[3.82, 0.8, 0.08], [-0.57, 3.6, -0.08], [0.28, 0, 3.78]]}, {"site": "S2", "mean": 1.99, "tensor": [[2.77, -0.13, 0.07], [-0.06, 1.76, 0.46], [0.43, 0.31, 1.43]]}, {"site": "S3", "mean": 3.5, "tensor": [[3.68, -0.19, -0.22], [-0.81, 3.31, 0.03], [0.46, 0.62, 3.52]]}, {"site": "O1", "mean": -1.53, "tensor": [[-1.13, -0.15, -0.39], [-0.33, -1.59, -0.84], [-0.37, -0.88, -1.87]]}, {"site": "O2", "mean": -1.49, "tensor": [[-2.12, -0.75, 0.56], [-0.61, -1.21, 0.34], [0.42, 0.26, -1.13]]}, {"site": "O3", "mean": -1.04, "tensor": [[-1.32, 0.45, -0.81], [0.29, -0.74, 0.57], [-0.42, 0.46, -1.06]]}, {"site": "O4", "mean": -1.64, "tensor": [[-1.91, 0.5, -1.06], [0.42, -1.21, 0.55], [-1.03, 0.47, -1.8]]}, {"site": "O5", "mean": -1.32, "tensor": [[-1.38, 0.41, 0.2], [0.84, -1.66, -0.22], [0.22, -0.2, -0.91]]}, {"site": "O6", "mean": -0.9, "tensor": [[-1.62, -0.34, 0.43], [-0.14, -0.48, 0.12], [-0.18, -0.04, -0.6]]}, {"site": "O7", "mean": -1.08, "tensor": [[-0.85, 0, 0.07], [0.04, -1.12, 0.34], [0.03, 0.29, -1.28]]}, {"site": "O8", "mean": -1.4, "tensor": [[-0.87, 0.01, 0.02], [-0.07, -1.94, 0.57], [-0.02, 0.87, -1.39]]}, {"site": "O9", "mean": -1.47, "tensor": [[-2.01, 0.51, 0.71], [0.66, -1.14, -0.39], [0.43, -0.3, -1.27]]}]}, "ground_state": {"method": "r²SCAN+U", "program": "dft", "energy_above_hull_meV_per_atom": 35, "magnetic_order": "antiferromagnetic"}, "notes_on_the_results": {"notes": ["The remaining notes are on the crystal's structure and ground state.", "The crystal's relaxation moved far from the starting structure.", "Started from a learned potential's guess instead, DFT relaxes the crystal into another form, with space group Cc and 14.01 Å³ per atom, which is 11 meV per atom lower, and which the energy above the hull doesn't count."]}, "run_times": {"this_property": ["HSE06 single point (26 atoms, 16 k-points, spin-polarised): 2.6 min on 16 vCPUs (Intel Xeon).", "HSE06 DFPT permittivity and Born charges with their ground state (26 atoms, 16 k-points, further k-points of its own for the field's response, spin-polarised): 12 min on 32 vCPUs (Intel Xeon).", "Together these used 7.2 vCPU-hours."]}}